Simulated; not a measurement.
{"formula": "Rb3TlAs2", "space_group": "Ibam", "property": "relaxed structure and formation energy", "method": {"name": "r²SCAN+rVV10", "program": "dft"}, "notes": ["A learned potential took the relaxation's first steps, and DFT finished it. No distortion of lower symmetry was looked for, except any that an order of spins or orbitals brings, so the crystal may be unstable against one.", "The values with spin–orbit coupling rest on a further run, with no atom moved. All the others leave it out.", "The hull is built from a list of measured and predicted phases of these elements, in the same method. Most of those were relaxed by a learned potential and then loosely by DFT, which in a few left the potential's cell as it was.", "Without spin–orbit coupling, which lowers free atoms of Tl, Pb, Bi and Po, the cohesive energy is too high.", "A label such as Rb1 counts that element's sites, in the structure's order.", "The formation energy is relative to bcc Rb, hcp Tl and grey As.", "Our list of phases has no other structure of this formula, so none was compared.", "Without spin–orbit coupling, a narrow gap in r²SCAN+rVV10 of a compound of Sb, Te, Hg or Tl can be too wide as well as too narrow."], "caution": "Some of these results are doubtful; see the notes after them.", "values": {"formation_energy_eV_per_atom": -0.448, "energy_above_hull_meV_per_atom": 23, "cohesive_energy_eV_per_atom": 2.28, "band_gap_eV": 0.55, "gap_is_direct": false, "least_direct_gap_eV": 0.59, "density_g_per_cm3": 4.59, "volume_Å3_per_atom": 36.85, "magnetic_order": "none", "formation_energy_with_spin_orbit_eV_per_atom": -0.451, "band_gap_with_spin_orbit_eV": 0.53, "least_direct_gap_with_spin_orbit_eV": 0.56, "dimensions_of_bonding": 3, "is_polar": false, "nearest_neighbours_Å": {"Tl–As": 2.81, "Rb–As": 3.43}, "neighbours": {"Rb1": "4 As at 3.43 Å [RbAs₄, with angles of 86, 116 and 128°]", "Rb2": "4 As (1 at 3.44, 1 at 3.50 and 2 at 3.80 Å) and 2 Tl at 3.65 Å [RbAs₄, with angles of 82, 108, 123 and 144°; 1 more As at 4.18 Å]", "Tl": "4 As at 2.81 Å [TlAs₄ tetrahedron, angles 100 to 115°]", "As": "2 Tl at 2.81 Å (80° apart) and 6 Rb at 3.43 to 3.80 Å"}, "shortest_distances_of_other_pairs_Å": {"Rb–Rb": 3.61, "Tl–Tl": 3.61}, "lowest_mixture_of_other_formulas": [{"formula": "Rb2TlAs", "space_group": "P2_1/m", "share_of_atoms": 0.667, "formation_energy_eV_per_atom": -0.417, "structure_is_from": "Alexandria"}, {"formula": "RbAs", "space_group": "P2_12_12_1", "share_of_atoms": 0.333, "formation_energy_eV_per_atom": -0.577, "structure_is_from": "the Materials Project"}], "energy_above_that_mixture_meV_per_atom": 23}, "structure": {"cell": {"a": 8.06, "b": 15.186, "c": 7.226}, "sites": [["Rb", "4a", 0, 0, 0.25], ["Rb", "8j", 0.2112, 0.3238, 0], ["Tl", "4b", 0.5, 0, 0.25], ["As", "8j", 0.1899, 0.5991, 0]], "relaxed_in": "r²SCAN+rVV10", "before_relaxation": {"source": "a calculated one from the Alexandria database", "space_group": "Ibam", "cell": {"a": 8.306, "b": 15.392, "c": 7.429}, "sites": [["Rb", "4a", 0, 0, 0.25], ["Rb", "8j", 0.195, 0.3196, 0], ["Tl", "4b", 0.5, 0, 0.25], ["As", "8j", 0.1904, 0.5963, 0]]}}, "notes_on_the_results": {"notes": ["With a gap as narrow as this crystal's, r²SCAN+rVV10 can put the wrong valley lowest, as it does in Ge.", "Through its 4 As, Tl shares edges with 2 Tl. That count leaves out Rb.", "No moments survive from a start with parallel spins.", "The band gap is indirect, from a point near k = (0, 0.46, 0) to Γ. At their nearest, the two edges' k-points lie 0.19 Å⁻¹ apart. The least direct gap lies at Γ. Here k is in the reciprocal axes of the conventional cell.", "Spin–orbit coupling changes the gap by at most a third, and on average narrows the direct gaps by under a third of the least one, so the bands are taken not to be inverted by it."], "on_the_method": {"known_error": "On compounds with a large volume per atom in our tests, it missed measured formation enthalpies by 0.06 eV per atom and volumes by 1.7% on average. Its competing phases and elements may have used any of our builds. Put on one zero, their energies agreed within 0.13 meV per atom in nine of ten, but about one magnetic run in fifty ended in another state."}}, "run_times": {"relaxation_and_ground_state": ["The learned potential PET-MAD, first guess at the structure, which DFT may not use (12 atoms): 16 s on 4 vCPUs (AMD EPYC).", "r²SCAN+rVV10 single point, 2 runs (12 atoms): 13 s (32 k-points) and 28 s (24 k-points, spin-polarised) on 4 vCPUs (Intel Xeon).", "r²SCAN+rVV10 relaxation, 2 runs (12 atoms): 11 s (48 k-points, 6 steps) and 13 s (96 k-points, 2 steps) on 16 vCPUs (Intel Xeon).", "r²SCAN+rVV10 single point with band energies (12 atoms, 48 k-points, bands at 54 k-points): 12 s on 16 vCPUs (Intel Xeon).", "r²SCAN+rVV10 single point with band energies (12 atoms, 48 k-points, bands at 11 k-points): 23 s on 4 vCPUs (Intel Xeon).", "r²SCAN+rVV10+SOC single point with band energies, 2 runs (12 atoms, 32 k-points): 14 s (bands at 11 k-points) and 26 s (with a search for the band edges over many further k-points) on 16 vCPUs (Intel Xeon).", "Together these used 26 vCPU-minutes."]}}